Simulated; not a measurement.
{"formula": "NaCuMgF6", "space_group": "P312", "property": "band gap", "method": {"name": "HSE06, without phonons or spin–orbit coupling", "program": "dft", "known_error": "In our tests on 44 magnetic insulators of 3d metals, HSE06 missed the measured gap, mostly an edge of absorption, by 0.7 eV on average, and was usually too wide."}, "notes": ["Whether the gap is direct is judged in the zone of the magnetic cell, which is twice as large as the crystal's primitive cell and folds its bands.", "Excitations within a partly filled d shell can absorb light far below this gap.", "The remaining notes are on the crystal's structure and ground state.", "r²SCAN can choose the wrong magnetic order, or give one to a crystal that really has none."], "structure": {"cell": {"a": 5.11, "c": 4.858}, "sites": [["Na", "1a", 0, 0, 0], ["Cu", "1d", "1/3", "2/3", 0.5], ["Mg", "1f", "2/3", "1/3", 0.5], ["F", "6l", 0.0133, 0.3692, 0.2853]], "relaxed_in": "r²SCAN", "starting_structure": "a calculated one from the Alexandria database"}, "values": {"band_gap_eV": 4.27, "gap_type": "indirect, but nearly direct", "least_direct_gap_eV": 4.28}, "ground_state": {"method": "r²SCAN", "program": "dft", "energy_above_hull_meV_per_atom": 0, "band_gap_eV": 2.24, "magnetic_order": "antiferromagnetic"}, "run_times": {"this_property": ["HSE06 single point with band energies (18 atoms, 48 k-points, bands at 5 k-points, spin-polarised): 2.1 min on 16 vCPUs (Intel Xeon)."]}}